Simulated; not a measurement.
{"formula": "MgGaRhO4", "space_group": "P4_122", "property": "relaxed structure and formation energy", "method": {"name": "r²SCAN", "program": "dft", "known_error": "On oxides and halides in our tests, it missed measured formation enthalpies by 0.07 eV per atom and volumes by 1% on average. Its competing phases and elements may have used any of our builds. Put on one zero, their energies agreed within 0.13 meV per atom in nine of ten, but about one magnetic run in fifty ended in another state."}, "notes": ["A learned potential took the relaxation's first steps, and DFT finished it. No distortion of lower symmetry was looked for, except any that an order of spins or orbitals brings, so the crystal may be unstable against one.", "The hull is built from a list of measured and predicted phases of these elements, in the same method. Most of those were relaxed by a learned potential and then loosely by DFT, which in a few left the potential's cell as it was.", "In our tests the cohesive energies of 22 transition metals missed by 0.4 eV per atom on average, and a compound carries its elements' errors in proportion.", "A label such as O1 counts that element's sites, in the structure's order.", "In our tests on compounds of Rh, Ir, Pd, Pt or Au with oxygen or a halogen, the gap in r²SCAN was typically 30 to 50% narrower than HSE06's, which may itself be too wide."], "structure": {"cell": {"a": 5.971, "c": 8.437}, "sites": [["Mg", "4c", 0.2539, 0.2539, 0.375], ["Ga", "4a", 0, 0.2421, 0], ["Rh", "4b", 0.5, 0.2419, 0], ["O", "8d", 0.0144, 0.2426, 0.7632], ["O", "8d", 0.2429, 0.47, 0.992]], "relaxed_in": "r²SCAN", "before_relaxation": {"source": "a calculated one from the Open Quantum Materials Database", "space_group": "P4_122", "cell": {"a": 5.986, "c": 8.434}, "sites": [["Mg", "4c", 0.2545, 0.2545, 0.375], ["Ga", "4a", 0, 0.2415, 0], ["Rh", "4b", 0.5, 0.2414, 0], ["O", "8d", 0.0124, 0.2426, 0.7619], ["O", "8d", 0.2431, 0.4708, 0.9933]]}}, "values": {"formation_energy_eV_per_atom": -1.954, "energy_above_hull_meV_per_atom": 9, "cohesive_energy_eV_per_atom": 5.0, "band_gap_eV": 2.14, "gap_is_direct": true, "least_direct_gap_eV": 2.14, "density_g_per_cm3": 5.76, "volume_Å3_per_atom": 10.74, "magnetic_order": "none", "dimensions_of_bonding": 3, "is_polar": false, "nearest_neighbours_Å": {"Mg–O": 1.98, "Ga–O": 1.99, "Rh–O": 2.05}, "neighbours": {"Mg": "4 O (2 at 1.98 and 2 at 2.00 Å) [MgO₄ tetrahedron]", "Ga": "6 O (4 at 1.99 and 2 at 2.00 Å) [GaO₆ octahedron, angles 85 to 95°]", "Rh": "6 O at 2.05 Å [RhO₆ octahedron, angles 83 to 97°]", "O1": "1 Mg at 1.98 Å, 2 Ga at 1.99 and 2.00 Å and 1 Rh at 2.05 Å", "O2": "1 Ga at 1.99 Å, 1 Mg at 2.00 Å and 2 Rh at 2.05 Å"}, "shortest_distances_of_other_pairs_Å": {"Ga–Ga": 2.94, "Ga–Rh": 2.98, "Rh–Rh": 3.03, "Mg–Rh": 3.47, "Mg–Ga": 3.49, "Mg–Mg": 3.62}, "lowest_mixture_of_other_formulas": [{"formula": "MgGa2O4", "space_group": "P4_122", "share_of_atoms": 0.5, "formation_energy_eV_per_atom": -2.393, "structure_is_from": "OQMD"}, {"formula": "MgRh2O4", "space_group": "Fd-3m", "share_of_atoms": 0.5, "formation_energy_eV_per_atom": -1.496, "structure_is_from": "the Materials Project"}], "energy_above_that_mixture_meV_per_atom": -9}, "notes_on_the_results": {"notes": ["Through its 4 O, Mg shares corners with 6 Ga and 6 Rh. Through its 6 O, Ga shares edges with 2 Ga and 4 Rh, and corners with 6 Mg. Through its 6 O, Rh shares edges with 4 Ga and 2 Rh, and corners with 6 Mg.", "The formation energy is relative to hcp Mg, α-Ga, fcc Rh and O₂ molecules.", "The crystal lies 9 meV per atom above another structure of this formula, one from OQMD in space group P4_122 too but with its atoms arranged differently. That structure has a formation energy of −1.963 eV per atom and 10.4 Å³ per atom, and is listed with 28 atoms in its primitive cell. On its own mesh of k-points, that structure's gap is 1.6 eV in r²SCAN.", "No moments survive from a start with parallel spins.", "The band gap is direct, at M."]}, "run_times": {"relaxation_and_ground_state": ["The learned potential PET-MAD, first guess at the structure, which DFT may not use (28 atoms): 16 s on 4 vCPUs (AMD EPYC).", "r²SCAN single point, 2 runs (28 atoms): 24 s (36 k-points, spin-polarised) and 41 s (150 k-points) on 4 vCPUs (AMD EPYC).", "r²SCAN relaxation (28 atoms, 36 k-points, 5 steps): 13 s on 16 vCPUs (AMD EPYC).", "r²SCAN single point with band energies (28 atoms, 36 k-points, bands at 65 k-points): 20 s on 16 vCPUs (AMD EPYC).", "r²SCAN single point with band energies, 2 runs (28 atoms, 36 k-points): 26 s (bands at 18 k-points) and 27 s (bands at 12 k-points) on 4 vCPUs (AMD EPYC).", "Together these used 18 vCPU-minutes."]}}